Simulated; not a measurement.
{"formula": "CsHgTe", "space_group": "Immm", "property": "orbital make-up of the electronic states", "method": {"name": "r²SCAN+rVV10, with Löwdin's projections of the states", "program": "our DFT code", "known_error": "In our tests on 61 crystals, our DFT code and VASP agreed within 0.05 eV on a centre and 1 point on a share nine times in ten, but another choice of orbitals often changes a share by 10 to 60% of itself, and typically moves a centre by 0.1 eV, or by 0.3 for an early metal's d and 0.7 for a metal's p."}, "notes": ["Our DFT code projects the states on free atoms' orbitals, made orthogonal by Löwdin's method, and our own script averages over energy, so counts and shares are approximate.", "A shell's centre is the mean energy of the middle 80% of its filled states, over all its element's atoms, and its marks are the means around their 10% and 90% points. Its count includes its share of the bonds, so a formally empty shell has one too.", "Energies are from the valence-band top, and states are counted down to −17 eV. A shell may have gaps between its marks, so its centre is a mean and needn't be a level. Weight in a distant band can pull a mark far out, and the centre too.", "The shares of the highest filled and the lowest empty state are means over any states that are degenerate with them. Those within 0.3 eV can differ, since a flatter band nearby can outweigh that state.", "The empty d shell of Cs isn't projected on, so the other atoms' shares take in part of that weight.", "These states are calculated without spin–orbit coupling, which would split Cs 5p, Hg 5d and Te 5p.", "The remaining notes are on the crystal's structure and ground state.", "Without spin–orbit coupling, a narrow gap in r²SCAN+rVV10 of a compound of Sb, Te, Hg or Tl can be too wide as well as too narrow."], "caution": "Some of these results are doubtful; see the notes after them.", "values": {"filled_shells": {"Cs 5p": {"electrons_per_atom": 6.0, "centre_eV": -9.17, "lower_mark_eV": -9.4, "upper_mark_eV": -8.9}, "Hg 5d": {"electrons_per_atom": 10.0, "centre_eV": -7.21, "lower_mark_eV": -8.0, "upper_mark_eV": -6.7}, "Te 5s": {"electrons_per_atom": 1.9, "centre_eV": -10.84, "lower_mark_eV": -11.2, "upper_mark_eV": -7.5}, "Te 5p": {"electrons_per_atom": 5.1, "centre_eV": -1.86, "lower_mark_eV": -4.7, "upper_mark_eV": -1.0}}, "shares_within_0.3_eV_of_the_valence_band_top_percent": {"Te 5p": 72, "Hg 5d": 3, "Te 5s": 1, "the rest": 24}, "shares_within_0.3_eV_of_the_conduction_band_bottom_percent": {"Te 5p": 35, "Te 5s": 9, "Hg 5d": 1, "the rest": 54}, "shares_of_the_highest_filled_state_percent": {"Te 5p": 74, "Hg 5d": 3, "Te 5s": 1, "the rest": 22}, "shares_of_the_lowest_empty_state_percent": {"Te 5p": 30, "Te 5s": 11, "Hg 5d": 1, "the rest": 58}}, "structure": {"cell": {"a": 4.674, "b": 9.741, "c": 10.523}, "sites": [["Cs", "4g", 0, 0.2195, 0], ["Hg", "4i", 0, 0, 0.3702], ["Te", "4j", 0.5, 0, 0.2147]], "relaxed_in": "r²SCAN+rVV10", "starting_structure": "a calculated one from the Open Quantum Materials Database"}, "ground_state": {"method": "r²SCAN+rVV10", "program": "our DFT code", "energy_above_hull_meV_per_atom": 20, "magnetic_order": "none"}, "notes_on_the_results": {"notes": ["The highest energy at which Cs 5p holds most of the states is −8.91 eV, and the next band begins 0.70 eV above that.", "The rest of the states lies in shells that aren't named, such as most elements' outer s, or in no orbital, as between the atoms. At the conduction-band bottom it is so large that the named shells are a poor description. Most metals' empty p shells aren't projected on, so their neighbours' counts and shares take in part of that weight."]}, "run_times": {"this_property": ["Our DFT code, r²SCAN+rVV10 single point with density of states (6 atoms, 7×7×7 k-mesh, 13×13×13 k-mesh for the density of states): 48 s on 16 vCPUs (Intel Xeon)."]}}